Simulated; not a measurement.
{"formula": "Li3As", "space_group": "P6_3/mmc", "property": "lattice thermal conductivity", "of": {"temperature_K": 300}, "method": {"name": "the phonons' Boltzmann equation with three-phonon, four-phonon and isotope scattering, and wave-like tunnelling between branches, on forces from r²SCAN", "program": "The DFT code, phono3py 4.13 and FourPhonon 1.3, with our own scripts for the force constants", "known_error": "In our test of r²SCAN near 300 K on 7 crystals with such strongly damped phonons, it was typically a factor of 1.4 from the measured value, and mostly too low."}, "notes": ["The conductivity is a mean over directions, for the perfect lattice as it is at 0 K, whether or not that survives to this temperature.", "The force constants were fitted to the forces in 78 randomly displaced supercells, with Born charges found by perturbation theory with r²SCAN.", "The strongest bonds set the cubic forces' share, which says little of a loosely held atom.", "The carriers' medians are weighted by the heat that each mode carries, and that of the free path needn't be the product of the other two. These medians follow whichever modes still carry the heat, so more scattering can raise them.", "Branches are counted from the lowest at each wavevector.", "The phonons' mesh has 1,183 wavevectors, and a listed mode's share of the heat is that of all its equivalent wavevectors together. The modes nearest Γ also stand for the longer waves that the mesh misses, so their shares, and those of the lowest frequencies, depend on the mesh.", "Tunnelling between branches is in the conductivity, and is left out of the shares of the heat and of the medians.", "Wavevectors q are in the reciprocal axes of the conventional cell."], "caution": "Some of these results are doubtful; see the notes after them.", "structure": {"cell": {"a": 4.353, "c": 7.772}, "sites": [["Li", "2b", 0, 0, 0.25], ["Li", "4f", "1/3", "2/3", 0.5848], ["As", "2c", "1/3", "2/3", 0.25]], "relaxed_in": "r²SCAN", "starting_structure": "a measured one from the Crystallography Open Database"}, "values": {"conductivity_W_per_m_K": 3.3, "conductivity_by_axis_W_per_m_K": {"a": 3.4, "b": 3.4, "c": 3.3}, "isotopically_pure_conductivity_W_per_m_K": 3.4, "conductivity_in_100_nm_grains_W_per_m_K": 2.7, "conductivity_by_axis_within_one_100_nm_grain_W_per_m_K": {"a": 2.8, "b": 2.8, "c": 2.6}, "frequency_below_which_heat_is_carried_in_100_nm_grains_cm-1": {"50%": 81, "90%": 178}, "percent_of_heat_by_the_lowest_three_branches_in_100_nm_grains": 67, "lattice_thermal_diffusivity_mm2_per_s": 1.5, "isochoric_heat_capacity_MJ_per_m3_K": 2.22, "heat_carriers": {"median_free_path_nm": 14, "median_speed_km_per_s": 3.2, "median_lifetime_ps": 4.2, "percent_of_heat_capacity_that_carries_half_the_heat": 1.3}, "frequency_below_which_heat_is_carried_cm-1": {"50%": 72, "90%": 154}, "percent_of_heat_by_frequency_cm-1": {"0 to 50": 32, "50 to 100": 39, "100 to 150": 19, "150 to 200": 3, "200 to 250": 1, "250 to 300": 2, "over 300": 3}, "percent_of_heat_by_branch": {"1": 24, "2": 25, "3": 24, "4": 8, "5": 6, "6": 2, "7 to 24": 11}, "modes_that_carry_the_most_heat": [{"branch": 3, "at": "q = (1/13, 0, 1/7)", "equivalent_wavevectors": 12, "frequency_cm-1": 48, "speed_km_per_s": 5.0, "lifetime_ps": 10, "percent_of_heat": 4.3}, {"branch": 2, "at": "q = (1/13, 0, 1/7)", "equivalent_wavevectors": 12, "frequency_cm-1": 39, "speed_km_per_s": 4.2, "lifetime_ps": 15, "percent_of_heat": 4.3}, {"branch": 3, "at": "q = (1/13, 0, 0)", "equivalent_wavevectors": 6, "frequency_cm-1": 41, "speed_km_per_s": 5.9, "lifetime_ps": 11, "percent_of_heat": 4.0}, {"branch": 1, "at": "q = (1/13, 0, 0)", "equivalent_wavevectors": 6, "frequency_cm-1": 20, "speed_km_per_s": 2.9, "lifetime_ps": 36, "percent_of_heat": 3.1}, {"branch": 1, "at": "q = (1/13, 0, 1/7)", "equivalent_wavevectors": 12, "frequency_cm-1": 32, "speed_km_per_s": 3.4, "lifetime_ps": 13, "percent_of_heat": 2.6}, {"branch": 2, "at": "q = (1/13, 0, 0)", "equivalent_wavevectors": 6, "frequency_cm-1": 26, "speed_km_per_s": 3.7, "lifetime_ps": 17, "percent_of_heat": 2.4}, {"branch": 3, "at": "q = (0, 0, 1/7)", "equivalent_wavevectors": 2, "frequency_cm-1": 38, "speed_km_per_s": 6.0, "lifetime_ps": 20, "percent_of_heat": 2.4}, {"branch": 2, "at": "q = (1/13, 1/13, 1/7)", "equivalent_wavevectors": 12, "frequency_cm-1": 48, "speed_km_per_s": 4.2, "lifetime_ps": 9.1, "percent_of_heat": 2.2}], "heat_capacity_weighted_anharmonic_linewidth_percent_of_frequency": 6.3, "cubic_forces_at_classical_thermal_displacements_percent_of_harmonic": 21, "four_phonon_percent_of_heat_carrying_phonons_scattering": 11, "tunnelling_percent_of_conductivity": 11}, "ground_state": {"method": "r²SCAN", "program": "dft", "energy_above_hull_meV_per_atom": 0, "magnetic_order": "none"}, "notes_on_the_results": {"notes": ["The conductivity would be 11% higher without four-phonon scattering, and unchanged in the relaxation-time approximation.", "Our own correction for the longest sound waves, which phono3py's mesh samples poorly, gives 10% of the conductivity.", "The grains' walls are taken to scatter every phonon. The conductivity in grains includes 0.36 W/(m K) of tunnelling, which was calculated again with the walls' scattering added to the modes' widths. The values by axis within one grain include tunnelling.", "Tunnelling isn't calculated again for the mean values without four-phonon scattering and with one isotope of each element, but is held at 0.36 W/(m K).", "By the fitted force constants, the lowest optical mode at Γ is 84 cm⁻¹, moving the atoms mostly perpendicular to c, with 92% of its kinetic energy on As; and the lowest mode of the waves that double the cell, at A, is 58 cm⁻¹, moving the atoms mostly perpendicular to c, with 84% of its kinetic energy on As and 16% on Li. A mode can be low because its atoms are heavy, so these shares needn't show which atom is held most loosely.", "At 300 K its phonons are strongly damped. Heat then also shifts their frequencies, which is left out, and can change the value by a third or more.", "A separate calculation of its harmonic spectrum, by frozen waves, found no imaginary mode at its own wavevectors.", "The remaining notes are on the crystal's structure and ground state.", "Learned potentials relaxed some other structures of this formula and put them higher, and DFT didn't calculate them, so one may still be lower.", "At its size, the gap in r²SCAN is typically 20 to 40% too narrow, by our tests, and can be under half the real one."]}, "run_times": {"this_property": ["Drawing of randomly displaced supercells: 1 s on 4 vCPUs (AMD EPYC).", "r²SCAN single point, 30 runs: from 7 s (40 atoms, 12 k-points) to 13 s (40 atoms, 3×3×3 k-mesh) on 16 vCPUs, summing to 4.4 min.", "r²SCAN single point, 52 runs: from 9 s (24 atoms, 16 k-points) to 22 s (40 atoms, 8 k-points) on 4 vCPUs (AMD EPYC), summing to 13 min.", "r²SCAN DFPT permittivity and Born charges with their ground state (8 atoms, 144 k-points, further k-points of its own for the field's response): 20 s on 4 vCPUs (AMD EPYC).", "phono3py and FourPhonon, phonon Boltzmann transport with three-phonon scattering and randomly sampled four-phonon processes, after a fit of force constants to given forces (8 atoms, 1,183 three-phonon q-points): 1.9 min on 16 vCPUs (Intel Xeon).", "Together these used 2.5 vCPU-hours."]}}